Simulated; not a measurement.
{"formula": "Y3Ga2Si3", "space_group": "Cmcm", "property": "relaxed structure and formation energy", "method": {"name": "r²SCAN", "program": "dft", "known_error": "On alloys and other crystals with few anions or none in our tests, it missed measured formation enthalpies by 0.05 eV per atom and volumes by 1.5% on average. Its competing phases and elements may have used any of our builds. Put on one zero, their energies agreed within 0.13 meV per atom in nine of ten, but about one magnetic run in fifty ended in another state."}, "notes": ["A learned potential took the relaxation's first steps, and DFT finished it. No distortion of lower symmetry was looked for, except any that an order of spins or orbitals brings, so the crystal may be unstable against one.", "The hull is built from a list of measured and predicted phases of these elements, in the same method. Most of those were relaxed by a learned potential and then loosely by DFT, which in a few left the potential's cell as it was.", "In our tests the cohesive energies of 22 transition metals missed by 0.4 eV per atom on average, and a compound carries its elements' errors in proportion.", "The states at the Fermi level are averaged over about 0.1 eV.", "A label such as Y1 counts that element's sites, in the structure's order.", "The formation energy is relative to hcp Y (ferromagnetic in r²SCAN, unlike the real metal; the moments lower that metal by about 40 meV per Y atom), α-Ga and diamond Si.", "Our list of phases has no other structure of this formula, so none was compared."], "values": {"formation_energy_eV_per_atom": -0.701, "energy_above_hull_meV_per_atom": 74, "cohesive_energy_eV_per_atom": 4.71, "band_gap_eV": 0.0, "states_at_fermi_level_per_eV_per_atom": 0.36, "unenhanced_sommerfeld_coefficient_mJ_per_K2_per_mol_of_atoms": 0.85, "density_g_per_cm3": 4.98, "volume_Å3_per_atom": 20.42, "magnetic_order": "none", "dimensions_of_bonding": 3, "is_polar": false, "nearest_neighbours_Å": {"Si–Si": 2.3, "Ga–Si": 2.4, "Y–Si": 2.91, "Y–Ga": 2.94}, "neighbours": {"Y1": "5 Si (1 at 2.91, 2 at 2.93 and 2 at 3.19 Å) and 4 Ga at 2.94 Å", "Y2": "4 Ga (2 at 3.08, 1 at 3.12 and 1 at 3.21 Å) and 7 Si at 3.08 to 3.19 Å", "Ga": "3 Si (2 at 2.40 and 1 at 2.47 Å) and 6 Y at 2.94 to 3.21 Å", "Si1": "2 Ga at 2.47 Å (102° apart) and 7 Y (1 at 2.91 and 6 at 3.19 Å)", "Si2": "1 Si at 2.30 Å, 2 Ga at 2.40 Å and 6 Y at 2.93 to 3.15 Å"}, "shortest_distances_of_other_pairs_Å": {"Y–Y": 3.8, "Ga–Ga": 3.84}, "lowest_mixture_of_other_formulas": [{"formula": "YGaSi", "space_group": "Imma", "share_of_atoms": 0.75, "formation_energy_eV_per_atom": -0.733, "structure_is_from": "Alexandria"}, {"formula": "YSi", "space_group": "Cmcm", "share_of_atoms": 0.25, "formation_energy_eV_per_atom": -0.9, "structure_is_from": "the Materials Project"}], "energy_above_that_mixture_meV_per_atom": 74}, "structure": {"cell": {"a": 4.079, "b": 10.725, "c": 14.94}, "sites": [["Y", "4c", 0, 0.0636, 0.25], ["Y", "8f", 0, 0.3592, 0.0931], ["Ga", "8f", 0, 0.3524, 0.6216], ["Si", "4c", 0, 0.7922, 0.25], ["Si", "8f", 0, 0.0758, 0.0543]], "relaxed_in": "r²SCAN", "before_relaxation": {"source": "a calculated one from the Alexandria database", "space_group": "Cmcm", "cell": {"a": 4.111, "b": 10.739, "c": 14.918}, "sites": [["Y", "4c", 0, 0.0678, 0.25], ["Y", "8f", 0, 0.3621, 0.0944], ["Ga", "8f", 0, 0.3499, 0.6213], ["Si", "4c", 0, 0.7975, 0.25], ["Si", "8f", 0, 0.0783, 0.0533]]}}, "notes_on_the_results": {"notes": ["No lower state came from starting with parallel spins."]}, "run_times": {"relaxation_and_ground_state": ["The learned potential PET-MAD, first guess at the structure, which DFT may not use (16 atoms): 12 s on 4 vCPUs (AMD EPYC).", "r²SCAN single point, 2 runs (16 atoms): 17 s (120 k-points, light settings) and 33 s (40 k-points, spin-polarised) on 4 vCPUs (AMD EPYC).", "r²SCAN single point, 3 runs (16 atoms): from 8 s to 25 s (both of those: 120 k-points, spin-polarised, light settings) on 16 vCPUs, summing to 45 s.", "r²SCAN relaxation (16 atoms, 120 k-points, 6 steps): 11 s on 16 vCPUs (AMD EPYC).", "r²SCAN single point with band energies (16 atoms, 180 k-points, bands at 150 k-points): 23 s on 16 vCPUs (AMD EPYC).", "Together these used 25 vCPU-minutes."]}}